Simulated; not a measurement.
{"formula": "Sb2Te3", "space_group": "R-3m", "property": "the elastic constants, and the bulk, shear and Young's moduli", "method": {"name": "small strains, starting from the crystal as relaxed in vdW-DF2", "program": "VASP 6.6.1", "run_in": "vdW-DF2", "as_run": ["VASP strained the relaxed crystal, in vdW-DF2."], "by_quantity": ["bulk modulus: vdW-DF2, Hill's mean"], "in_general": "The cell is strained slightly along each independent direction, its atoms are relaxed, and the elastic constants are read from the stresses, in the ground state's own method and magnetic order. The moduli are Hill's means for a dense polycrystal at 0 K. They say how a perfect crystal gives at first, and nothing of when it yields or breaks. Our DFT code, VASP or ABINIT gives the forces and stresses, and our own scripts fit the constants to them. Outside our DFT code they also relax the atoms, and they correct VASP's stress for its cutoff."}, "notes": ["VASP strained the relaxed crystal, in vdW-DF2."], "structure": {"cell": {"a": 4.514, "c": 32.722}, "sites": [["Sb", "6c", 0, 0, 0.3973], ["Te", "3a", 0, 0, 0], ["Te", "6c", 0, 0, 0.2167]], "relaxed_in": "vdW-DF2", "starting_structure": "a measured one from the Crystallography Open Database"}, "values": {"bulk_modulus_in_GPa": 21, "shear_modulus_in_GPa": 12, "Young's_modulus_in_GPa": 31}, "notes_on_the_results": {"notes": ["Elastic constants in GPa (atoms relaxed under strains of about 1%, x along a and y in the plane of a and b): C₁₁ = 53.9, C₁₂ = 13.8, C₁₃ = 12.2, C₃₃ = 21.0, C₄₄ = 10.3, C₁₄ = −5.4.", "A polycrystal, by Hill's mean: bulk modulus 20.6 GPa, shear modulus 12.5 GPa, Young's modulus 31.2 GPa, Poisson's ratio 0.25."]}, "run_times": {"this_calculation": ["The learned potential PET-OMat, finite-difference Hessian to precondition DFT's relaxation, 5 runs (5 atoms): 7 to 8 s each on 4 vCPUs (AMD EPYC), summing to 39 s.", "VASP, vdW-DF2 relaxation in a fixed cell for the elastic constants, 5 runs (5 atoms, 15×15×15 k-mesh): from 10 min (3 steps) to 58 min (4 steps) on 16 vCPUs, summing to 3.5 h.", "VASP, vdW-DF2 single point for the elastic constants (5 atoms, 15×15×15 k-mesh): 4.3 min on 16 vCPUs (AMD EPYC).", "Together these used 58 vCPU-hours."]}}